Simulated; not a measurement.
{"series": "Splitting the dimer of MH, in the gas", "what_changes": "the central atom, M", "about": "These values are gathered from the members' own records, and the series may have further members that aren't given here. A pair of members is compared in the methods that have both. The methods disagree on it if two put it in opposite orders, each by more than any stated margin, and it's otherwise too close to tell if one is within that margin. Signs are counted likewise. A percentage is null where the mean size is within the margin. Agreement between methods doesn't show that they're right.", "quantities": [{"quantity": "the reaction's enthalpy at 298 K, in kJ/mol", "methods_and_checks": ["Single points, in Gaussian bases, on PBE0-D3(BJ) structures, with shared vibrational and spin–orbit terms. CCSD(T) is in a triple-zeta basis, with MP2's correction to quadruple zeta. A member may never have been made. The check that follows covers only the members that are marked as within it. On 20 measured enthalpies of splitting dimers (halides of Li, Na, K, Al, Ga, In, Sn and Fe, and Al2Me6), ωB97M-V is off by a mean of 5 kJ/mol (3.1%), and passes the marks that were set beforehand."], "members": [{"member": "LiH", "note": "The dimer is bridged by 2 H.", "ωB97M-V": 190.2, "PBE0-D3(BJ)": 200.6, "r²SCAN-D4": 194.7, "ωB97M(2)": 195.7, "CCSD(T)": 198.8}, {"member": "CuH", "note": "The dimer is bridged by 1 H.", "ωB97M-V": 119.8, "PBE0-D3(BJ)": 124.7, "r²SCAN-D4": 145.0, "ωB97M(2)": 144.5, "CCSD(T)": 140.1}, {"member": "AgH", "note": "The dimer is bridged by 1 H.", "ωB97M-V": 106.0, "PBE0-D3(BJ)": 105.4, "r²SCAN-D4": 112.8, "ωB97M(2)": 115.6, "CCSD(T)": 108.4}, {"member": "GaH", "note": "The dimer is bridged by 2 H.", "ωB97M-V": 108.0, "PBE0-D3(BJ)": 129.1, "r²SCAN-D4": 137.0, "ωB97M(2)": 111.8, "CCSD(T)": 112.0}, {"member": "InH", "note": "The dimer is bridged by 2 H.", "ωB97M-V": 108.0, "PBE0-D3(BJ)": 124.0, "r²SCAN-D4": 130.4, "ωB97M(2)": 113.0, "CCSD(T)": 111.9}], "agreement": {"margin": 4.0, "all methods": {"on_each_member's_sign": {"agree": 5, "disagree": 0}, "on_each_pair's_order": {"agree": 5, "disagree": 1, "too_close_to_tell": 4}}, "PBE0-D3(BJ) against ωB97M-V": {"on_each_member's_sign": {"agree": 5, "disagree": 0}, "on_each_pair's_order": {"agree": 5, "disagree": 1, "too_close_to_tell": 4}, "mean_difference": 10.4, "mean_absolute_difference_as_percent_of_the_mean_size": 8.4, "mean_absolute_difference_in_changes_between_members_as_percent_of_their_mean_size": 30.2}, "r²SCAN-D4 against ωB97M-V": {"on_each_member's_sign": {"agree": 5, "disagree": 0}, "on_each_pair's_order": {"agree": 7, "disagree": 0, "too_close_to_tell": 3}, "mean_difference": 17.6, "mean_absolute_difference_as_percent_of_the_mean_size": 13.9, "mean_absolute_difference_in_changes_between_members_as_percent_of_their_mean_size": 37.4}, "ωB97M(2) against ωB97M-V": {"on_each_member's_sign": {"agree": 5, "disagree": 0}, "on_each_pair's_order": {"agree": 7, "disagree": 0, "too_close_to_tell": 3}, "mean_difference": 9.72, "mean_absolute_difference_as_percent_of_the_mean_size": 7.7, "mean_absolute_difference_in_changes_between_members_as_percent_of_their_mean_size": 25.7}, "CCSD(T) against ωB97M-V": {"on_each_member's_sign": {"agree": 5, "disagree": 0}, "on_each_pair's_order": {"agree": 7, "disagree": 0, "too_close_to_tell": 3}, "mean_difference": 7.84, "mean_absolute_difference_as_percent_of_the_mean_size": 6.2, "mean_absolute_difference_in_changes_between_members_as_percent_of_their_mean_size": 22.5}}}]}